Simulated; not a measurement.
{"formula": "CaCoF4", "space_group": "I4/mcm", "property": "band gap", "method": {"name": "HSE06, without phonons or spin–orbit coupling", "program": "dft", "known_error": "In our tests on 44 magnetic insulators of 3d metals, HSE06 missed the measured gap, mostly an edge of absorption, by 0.7 eV on average, and was usually too wide."}, "notes": ["Excitations within a partly filled d shell can absorb light far below this gap.", "Coordinates of k are in the reciprocal axes of the conventional cell.", "The remaining notes are on the crystal's structure and ground state.", "r²SCAN+U can choose the wrong magnetic order, or give one to a crystal that really has none."], "caution": "The crystal's structure or ground state is in some doubt; see the notes after the results.", "values": {"band_gap_eV": 5.32, "gap_type": "indirect, but nearly direct", "valence_top_at": "zone-boundary point k = (0, 0, 1)", "conduction_bottom_at": "Γ", "least_direct_gap_eV": 5.34, "least_direct_gap_at": "Γ", "sizes_of_the_largest_moments_within_atomic_spheres_μB": {"Co": 2.64}}, "structure": {"cell": {"a": 5.312, "c": 10.499}, "sites": [["Ca", "4a", 0, 0, 0.25], ["Co", "4d", 0, 0.5, 0], ["F", "16l", 0.2037, 0.7037, 0.1232]], "relaxed_in": "r²SCAN+U (U = 2.3 eV on Co)", "starting_structure": "a calculated one from the Alexandria database"}, "ground_state": {"method": "r²SCAN+U", "program": "dft", "energy_above_hull_meV_per_atom": 46, "band_gap_eV": 4.24, "magnetic_order": "antiferromagnetic"}, "notes_on_the_results": {"notes": ["The remaining notes are on the crystal's structure and ground state.", "Another structure of this formula, one from Alexandria in space group I4_1/a, lies 21 meV per atom below the crystal."]}, "run_times": {"this_property": ["HSE06 single point with band energies (12 atoms, 32 k-points, bands at 1 k-point, spin-polarised): 17 s on 16 vCPUs (AMD EPYC)."]}}